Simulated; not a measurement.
{"formula": "Cs2CuCl4", "space_group": "Pnma", "property": "sound speeds, the Debye temperature, and rough estimates of the thermal conductivity", "method": {"name": "Christoffel's equation for sound, starting from the crystal as relaxed in optB86b-vdW", "program": "VASP 6.6.1", "run_in": "optB86b-vdW", "by_quantity": ["Debye temperature, longitudinal speed of sound, transverse speed of sound: optB86b-vdW, from the elastic constants"], "in_general": "The elastic constants, from strained cells in the ground state's own method, give the speeds and the Debye temperature. Cahill's model gives the conductivity of a glass, and Slack's formula a rough one for the crystal, with no scattering calculated and the anharmonicity guessed from Poisson's ratio. In our test on 51 measured crystals, with r²SCAN's elastic constants, Slack's was typically off by a factor of 2.6, either way. The ground state's own program gives the stresses. Our own scripts fit the elastic constants to them, and apply the published formulas."}, "caution": "Some of these results are doubtful; see the notes after them.", "values": {"longitudinal_sound_speed_of_a_polycrystal_in_km/s": 2.55, "shear_sound_speed_of_a_polycrystal_in_km/s": 1.25, "Debye_mean_of_the_sound_speeds_in_km/s": 1.37, "highest_sound_speed_in_any_direction_in_km/s": 2.81, "lowest_sound_speed_in_any_direction_in_km/s": 0.79, "acoustic_impedance_of_a_polycrystal_in_MRayl": 9.0, "Debye_temperature_from_the_elastic_constants_in_K": 129, "least_lattice_thermal_conductivity_at_300_K_by_Cahill's_model_in_W/(m_K)": 0.28, "lattice_thermal_conductivity_at_300_K_by_Slack's_formula_in_W/(m_K)": 0.1}, "structure": {"cell": {"a": 9.707, "b": 7.495, "c": 12.215}, "sites": [["Cs", "4c", 0.01, 0.25, 0.169], ["Cs", "4c", 0.1312, 0.25, 0.6058], ["Cu", "4c", 0.2298, 0.25, 0.919], ["Cl", "4c", 0.0016, 0.25, 0.8777], ["Cl", "4c", 0.3501, 0.25, 0.0772], ["Cl", "8d", 0.208, 0.0191, 0.3579]], "relaxed_in": "optB86b-vdW", "starting_structure": "a measured one from the Crystallography Open Database"}, "notes_on_the_results": {"notes": ["Sound, from the elastic constants by VASP's optB86b-vdW: in a polycrystal 2.55 km/s lengthwise and 1.25 in shear, from a bulk modulus of 15.5 GPa, a shear modulus of 5.5 GPa and a density of 3.52 g/cm³. Its acoustic impedance is 9.0 MRayl.", "The three waves' speeds in km/s are 2.81, 1.37 and 1.11 along a; 2.80, 1.11 and 0.79 along b; 2.80, 1.37 and 0.79 along c. Over all directions they range from 0.79 to 2.81.", "Debye temperature: 129 K, from a mean speed of 1.37 km/s, which is over the single crystal's directions and weights the slowest waves most.", "Cahill's model gives 0.28 W/(m K) at 300 K for the conductivity that its lattice would have as a glass, which is roughly the least that it could have.", "Slack's formula gives 0.12 W/(m K) at 300 K, for 28 atoms in the primitive cell and a Grüneisen parameter of 2.07, which is only guessed from Poisson's ratio, 0.34. No scattering of phonons was calculated. That is under the value for a glass, so one of the two estimates has failed here."]}, "run_times": {"this_calculation": ["The learned potential PET-OMat, finite-difference Hessian to precondition DFT's relaxation, 7 runs (28 atoms): 11 s each on 4 vCPUs (Intel Xeon), summing to 77 s.", "VASP, optB86b-vdW relaxation in a fixed cell for the elastic constants, 7 runs (28 atoms, 240 k-points, spin-polarised): from 85 min (3 steps) to 3.2 h (5 steps) on 32 vCPUs, summing to 15 h.", "VASP, optB86b-vdW single point for the elastic constants (28 atoms, 240 k-points, spin-polarised): 46 min on 32 vCPUs (AMD EPYC).", "Together these used 512 vCPU-hours."]}}